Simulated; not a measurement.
{"formula": "Au4GeBi", "space_group": "F-43m", "property": "electric field gradients and quadrupole couplings", "method": {"name": "r²SCAN", "program": "dft", "known_error": "These runs use's own PAW data, which differ from the ground state's."}, "notes": ["The gradients are for atoms at rest. Vzz is the tensor's principal value of largest size. A coupling is the size of eQVzz/h, for the isotope's tabulated quadrupole moment Q (Stone, IAEA, INDC(NDS)-0833, 2021).", "Spin–orbit coupling is left out, which can move the gradients at and beside Au and Bi. In our tests it moved some heavy elements' by next to nothing, and Bi's in Bi₂Se₃ by over half."], "values": {"sites": {"Au": {"Vzz_1e21_V_per_m2": -27.1, "asymmetry": 0.0, "Vzz_axis": "along ⟨111⟩", "isotope": "197Au", "quadrupole_coupling_size_MHz": 358, "highest_NQR_line_MHz": 179}, "Ge": {"Vzz_1e21_V_per_m2": 0.0}, "Bi": {"Vzz_1e21_V_per_m2": 0.0}}}, "structure": {"cell": {"a": 7.905}, "sites": [["Au", "16e", 0.6252, 0.6252, 0.6252], ["Ge", "4a", 0, 0, 0], ["Bi", "4c", 0.25, 0.25, 0.25]], "relaxed_in": "r²SCAN", "starting_structure": "a calculated one from the Alexandria database"}, "ground_state": {"method": "r²SCAN", "program": "dft", "energy_above_hull_meV_per_atom": 171, "magnetic_order": "none"}, "notes_on_the_results": {"notes": ["Among the atoms of Au, Vzz lies along 4 different directions.", "By Löwdin's projections in the DFT code, Au's d orbitals hold 9.74 electrons, and dxy + dx²−y² − (dxz + dyz)/2 − dz² is +0.02, with z along the axis of Vzz. These counts move charge from anions to cations, so they compare only between sites with like neighbours, and to about 0.03 electron. A positive imbalance makes Vzz more positive, but uneven p orbitals, which aren't counted, often outweigh it.", "The gradient at Au is less sure than the known error says. Those of linear gold(I) were 11 to 38% too small, and those of square-planar gold(III) up to 1.9 mm/s off, most of all where the measured one is near zero."]}, "run_times": {"this_property": ["r²SCAN single point with electric field gradients (6 atoms, 15×15×15 k-mesh): 78 s on 4 vCPUs (Intel Xeon).", "r²SCAN single point with electric field gradients on a coarser k-mesh as a check (6 atoms, 12×12×12 k-mesh): 69 s on 4 vCPUs (Intel Xeon).", "r²SCAN single point (6 atoms, 9×9×9 k-mesh): 18 s on 4 vCPUs (Intel Xeon).", "Together these used 11 vCPU-minutes."]}}